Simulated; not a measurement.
{"formula": "La2Cu2Si3", "space_group": "Cmcm", "property": "optical response and colour of a metal", "method": {"name": "r²SCAN", "program": "dft", "known_error": "In our tests on 21 metals, its reflectance near 633 nm missed the measured one by 4 percentage points in the median, but by 19 to 28 in copper, TiN and AuAl₂, and in an earlier test by 38 in VN."}, "notes": ["The spectrum is that of independent particles, without local fields or spin–orbit coupling. The free electrons' damping isn't calculated, but taken as 0.1 eV. The transitions between bands are smeared by 0.1 eV, and their lifetimes, which would smooth peaks and dips, are left out.", "A reflectance is a flat surface's at normal incidence, and the colour is that of its mirror reflection in daylight. They and ε are means over polarisations. The film is free-standing and has that mean ε, and the sunlight is AM1.5G. The sphere is far smaller than the wavelength, and a value for a range is a mean over photon energy.", "r²SCAN puts the filled d bands of Cu too high, so any transitions from them begin too low, in a true metal by some tenths of an eV. r²SCAN misplaces the f levels of La, so the transitions from or to them are unreliable.", "The lowest plasmon is taken as the first energy at which ε₁ rises through zero with an ε₂ under 2, or under 5 if that zero is sharp. The strongest peak of energy loss can lie far higher. Over 8 eV ε₁ often grazes zero, so the plasmon can be many eV wide, and another zero could have counted. Its energy hasn't been tested against measurement."], "structure": {"cell": {"a": 4.447, "b": 18.252, "c": 6.745}, "sites": [["La", "4c", 0, 0.0518, 0.25], ["La", "4c", 0, 0.8368, 0.25], ["Cu", "8f", 0, 0.3181, 0.5674], ["Si", "4c", 0, 0.2214, 0.25], ["Si", "8f", 0, 0.4407, 0.0735]], "relaxed_in": "r²SCAN", "starting_structure": "a calculated one from the Alexandria database"}, "values": {"unscreened_plasma_energy_of_free_electrons_eV": 2.26, "least_unscreened_plasma_energy_over_polarisations_eV": 1.29, "polarisation_of_plasmon_and_onset": "along c", "lowest_plasmon_eV": 14.05, "interband_onset_eV": null, "reflectance_percent": {"450 nm": 50, "550 nm": 52, "633 nm": 52, "650 nm": 52}, "permittivity_at_633_nm": {"ε1": 7.4, "ε2": 24}, "interband_ε2": {"0.5 eV": 39, "0.75 eV": 29, "1 eV": 21, "1.25 eV": 22, "1.5 eV": 21, "2 eV": 24, "3 eV": 15, "5 eV": 9.8}, "colour_CIELAB": {"L*": 77, "a*": 0, "b*": 2, "C*": 2}, "sunlight_absorbed_by_an_opaque_piece_percent": 48, "daylight_through_a_10_nm_film_percent": 21, "width_of_hyperbolic_range_eV": 0.0, "absorption_of_a_small_sphere_in_water_um2_per_um3": {"400 to 700 nm": 13, "700 to 1350 nm": 4.6}, "mean_interband_ε2_from_800_to_2500_nm": 25}, "ground_state": {"method": "r²SCAN", "program": "dft", "energy_above_hull_meV_per_atom": 86, "magnetic_order": "none"}, "notes_on_the_results": {"notes": ["The free electrons' plasma energy is 2.26 eV (2.6 along a, 1.3 along b and 2.7 along c). The plasmon is given for light polarised along c, where the crystal conducts best. That polarisation's ε₁ first rises through zero at 0.73 eV, but with an ε₂ of 24 that is too damped to count as a plasmon. The lowest zero that is sharp, or has little loss, is the plasmon at 14.05 eV.", "For light polarised along c, the ε₂ of the transitions between bands is already over 1 at 0.3 eV, the lowest energy that is looked at, so no onset is given. A clear window, in which it stays under 1 just above the plasmon, is looked for only where the plasmon lies under 5 eV.", "At 633 nm, depending on the polarisation, it reflects 46% along a, 55% along b and 55% along c, a contrast of 9 points.", "The absorption of a small sphere of it in water has no strong, clear peak between 0.5 and 5 eV, but rises to 50 μm² per μm³ by 5 eV. The sphere's plasmon needs ε₁ near −3.5 and a small ε₂.", "From 2.26 eV to 4.60 eV, ε₁ is negative for one polarisation and positive for another, and that is the widest of several such stretches. But to count as hyperbolic it has to be larger in size than ε₂ in both, and no such range is 0.05 eV wide. Within that stretch it comes nearest at 3.56 eV, where ε is 1.8 + 12i along a, −1.2 + 13i along b and −2.3 + 13i along c."]}, "run_times": {"this_property": ["r²SCAN single point with independent-particle optics (14 atoms, 240 k-points, 120-point k-mesh for the optics, 200 bands, k·p interpolation between the k-points): 2.5 min on 4 vCPUs (AMD EPYC)."]}}